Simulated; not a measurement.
{"formula": "Y12Cu6Al", "space_group": "Im-3", "property": "optical response and colour of a metal", "method": {"name": "r²SCAN", "program": "dft", "known_error": "In our tests on 21 metals, its reflectance near 633 nm missed the measured one by 4 percentage points in the median, but by 19 to 28 in copper, TiN and AuAl₂, and in an earlier test by 38 in VN."}, "notes": ["The spectrum is that of independent particles, without local fields or spin–orbit coupling. The free electrons' damping isn't calculated, but taken as 0.1 eV. The transitions between bands are smeared by 0.1 eV, and their lifetimes, which would smooth peaks and dips, are left out.", "A reflectance is a flat surface's at normal incidence, and the colour is that of its mirror reflection in daylight. They and ε are means over polarisations. The film is free-standing and has that mean ε, and the sunlight is AM1.5G. The sphere is far smaller than the wavelength, and a value for a range is a mean over photon energy.", "r²SCAN puts the filled d bands of Cu too high, so any transitions from them begin too low, in a true metal by some tenths of an eV.", "The lowest plasmon is taken as the first energy at which ε₁ rises through zero with an ε₂ under 2, or under 5 if that zero is sharp. The strongest peak of energy loss can lie far higher. Over 8 eV ε₁ often grazes zero, so the plasmon can be many eV wide, and another zero could have counted. Its energy hasn't been tested against measurement."], "structure": {"cell": {"a": 9.857}, "sites": [["Y", "24g", 0, 0.1873, 0.2981], ["Cu", "12e", 0.1232, 0, 0.5], ["Al", "2a", 0, 0, 0]], "relaxed_in": "r²SCAN", "starting_structure": "a calculated one from the Alexandria database"}, "values": {"unscreened_plasma_energy_of_free_electrons_eV": 1.54, "lowest_plasmon_eV": 12.37, "interband_onset_eV": null, "reflectance_percent": {"450 nm": 52, "550 nm": 54, "633 nm": 53, "650 nm": 54}, "permittivity_at_633_nm": {"ε1": -2.4, "ε2": 15}, "interband_ε2": {"0.5 eV": 71, "0.75 eV": 56, "1 eV": 41, "1.25 eV": 34, "1.5 eV": 22, "2 eV": 16, "3 eV": 8.0, "5 eV": 5.7}, "plasmonic_quality_−ε1/ε2_at_633_nm": 0.16, "colour_CIELAB": {"L*": 78, "a*": 0, "b*": 2, "C*": 2}, "sunlight_absorbed_by_an_opaque_piece_percent": 42, "daylight_through_a_10_nm_film_percent": 30, "absorption_of_a_small_sphere_in_water_um2_per_um3": {"400 to 700 nm": 23, "700 to 1350 nm": 5.5}, "mean_interband_ε2_from_800_to_2500_nm": 42}, "ground_state": {"method": "r²SCAN", "program": "dft", "energy_above_hull_meV_per_atom": 6, "magnetic_order": "none"}, "notes_on_the_results": {"notes": ["The mean ε₁ first rises through zero at 0.11 eV, but with an ε₂ of 159 that is too damped to count as a plasmon. The lowest zero that is sharp, or has little loss, is the plasmon at 12.37 eV.", "Up to 8 eV, the mean ε₂ of the transitions between bands has a local peak of 4.7 at 7.2 eV. It is already over 1 at 0.3 eV, the lowest energy that is looked at, so no onset is given. A clear window, in which it stays under 1 just above the plasmon, is looked for only where the plasmon lies under 5 eV.", "Between 0.5 and 5 eV, a small sphere of it in water absorbs with its most prominent peak at 3.32 eV, where its cross-section for each volume is 54 μm² per μm³ and ε is −1.7 + 6.1i. By 5 eV that cross-section has risen further, to 87. The sphere's plasmon needs ε₁ near −3.5 and a small ε₂."]}, "run_times": {"this_property": ["r²SCAN single point with independent-particle optics (19 atoms, 5×5×5 k-mesh, 319 bands, k·p interpolation between the k-points): 3.4 min on 4 vCPUs (Intel Xeon)."]}}